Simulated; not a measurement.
{"formula": "SrSi(AsO4)2", "space_group": "C2/m", "property": "Seebeck coefficient against doping and temperature", "of": {"carriers": "electrons"}, "method": {"name": "Boltzmann equation at a constant relaxation time, on r²SCAN's bands with spin–orbit coupling", "program": "The DFT code and BoltzTraP2 26.3.1", "known_error": "In our only tests with gaps over 1 eV in r²SCAN, on three oxides and TiCoSb, whose gaps reach 2.2 eV, it fell short of all 14 measured coefficients, typically by a third."}, "notes": ["BoltzTraP2 interpolated the bands from 340 k-points that symmetry leaves distinct, and misses further points near the edges by about 1 meV.", "Each mass is that of one parabolic band with as many electrons and the same conductivity or Seebeck coefficient.", "The values without an axis are for grains of all orientations side by side. In so low a symmetry the axes are the conductivity's principal ones, which are found anew at each doping and temperature.", "While one sign of carrier conducts, the coefficient depends on how the relaxation time changes with energy, and not on its length. The second set of values has scattering in proportion to the density of states, which in doped crystals missed measurements by more, nearly always falling short, and sometimes had the wrong sign.", "The highest power factor is sought among the dopings of 10¹⁷ to 10²¹ per cm³ that give the coefficient the carriers' own sign, and leave the Fermi level within 0.5 eV of the gap.", "Doping only moves the Fermi level in the static crystal's bands, which is crude at 10²¹ per cm³. Phonon drag and polarons are left out, and whether the crystal can be so doped or so heated isn't calculated.", "The remaining notes are on the crystal's structure and ground state.", "The gap in r²SCAN is typically 20 to 30% too narrow, by our tests."], "caution": "Some of these results are doubtful; see the notes after them.", "structure": {"cell": {"a": 7.902, "b": 5.207, "c": 7.33, "beta": 93.94}, "sites": [["Sr", "2a", 0, 0, 0], ["Si", "2c", 0, 0, 0.5], ["As", "4i", 0.3672, 0, 0.6992], ["O", "4i", 0.2198, 0, 0.5239], ["O", "4i", 0.3104, 0, 0.9123], ["O", "8j", 0.0066, 0.2365, 0.3214]], "relaxed_in": "r²SCAN", "starting_structure": "a guess, made by putting other elements into a structure that a learned potential had relaxed, and scaling its cell"}, "values": {"net_doping_per_cm3": [1e+18, 1e+19, 1e+20, 1e+21], "seebeck_coefficient_microvolt_per_K": {"300 K": [-398, -208, -66, null], "600 K": [-489, -294, -121, null], "900 K": [-543, -346, -163, null]}, "seebeck_coefficient_with_scattering_by_density_of_states_microvolt_per_K": {"300 K": [-348, -164, -41, null], "600 K": [-438, -245, -82, null], "900 K": [-490, -294, -117, null]}, "seebeck_coefficient_by_axis_microvolt_per_K": {"best conducting": {"300 K": [-398, -208, -66, null], "600 K": [-489, -294, -122, null], "900 K": [-544, -347, -164, null]}, "second": {"300 K": [-398, -208, -66, null], "600 K": [-489, -294, -121, null], "900 K": [-543, -346, -163, null]}, "third": {"300 K": [-398, -208, -66, null], "600 K": [-488, -293, -121, null], "900 K": [-542, -345, -162, null]}}, "conductivity_over_relaxation_time_1e18_per_ohm_m_s": {"300 K": [0.058, 0.58, 5.5, null], "600 K": [0.056, 0.56, 5.3, null], "900 K": [0.054, 0.54, 5.2, null]}, "conductivity_over_relaxation_time_by_axis_1e18_per_ohm_m_s": {"best conducting": {"300 K": [0.068, 0.68, 6.4, null], "600 K": [0.066, 0.66, 6.3, null], "900 K": [0.064, 0.63, 6.1, null]}, "second": {"300 K": [0.055, 0.54, 5.1, null], "600 K": [0.053, 0.52, 5.0, null], "900 K": [0.051, 0.5, 4.8, null]}, "third": {"300 K": [0.051, 0.51, 4.8, null], "600 K": [0.049, 0.49, 4.7, null], "900 K": [0.047, 0.47, 4.5, null]}}, "fermi_level_above_the_conduction_band_bottom_eV": {"300 K": [-0.05, 0.02, 0.15, null], "600 K": [-0.16, -0.04, 0.14, null], "900 K": [-0.3, -0.11, 0.11, null]}, "conductivity_mass_in_electron_masses": {"300 K": [0.48, 0.49, 0.52, null], "600 K": [0.5, 0.51, 0.53, null], "900 K": [0.52, 0.53, 0.55, null]}, "seebeck_mass_in_electron_masses": {"300 K": [0.48, 0.48, 0.49, null], "600 K": [0.48, 0.48, 0.49, null], "900 K": [0.49, 0.49, 0.5, null]}, "highest_power_factor_over_relaxation_time_1e10_W_per_m_K2_s": {"300 K": 2.9, "600 K": 7.9, "900 K": 14}, "doping_at_that_power_factor_per_cm3": {"300 K": 3e+19, "600 K": 8e+19, "900 K": 1e+20}, "seebeck_coefficient_at_that_power_factor_microvolt_per_K": {"300 K": -131, "600 K": -136, "900 K": -137}, "gap_of_these_bands_eV": 4.3}, "ground_state": {"method": "r²SCAN", "program": "dft", "energy_above_hull_meV_per_atom": 71, "magnetic_order": "none"}, "notes_on_the_results": {"notes": ["The bands have a gap of 4.30 eV, against a gap of 4.30 eV without spin–orbit coupling.", "Within 0.3 eV of their bottom, the conduction bands have minima at Γ (one valley).", "A null Seebeck coefficient at one doping is where the Fermi level would lie over 0.5 eV beyond the gap, which wasn't calculated."]}, "run_times": {"this_property": ["r²SCAN+SOC single point with band energies, 3 runs (12 atoms, 64 k-points): from 13 s (bands at 54 k-points) to 40 s (bands at 244 k-points) on 16 vCPUs (Intel Xeon), summing to 74 s.", "BoltzTraP2, band interpolation and Boltzmann transport (12 atoms, 9 bands, 340 irreducible k-points): 13 s on 4 vCPUs (Intel Xeon).", "BoltzTraP2, band interpolation and search for valleys (12 atoms, 9 bands, 340 irreducible k-points): 5 s on 4 vCPUs (Intel Xeon).", "Together these used 21 vCPU-minutes."]}}